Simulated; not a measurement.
{"formula": "YCuSe2", "space_group": "P2_1/c", "property": "band gap", "method": {"name": "HSE06, without phonons or spin–orbit coupling, but for the values that name the coupling", "program": "dft", "known_error": "In our tests on 80 compounds of Cu or Ag, HSE06 missed the measured gap by 0.35 eV on average, and was usually too narrow."}, "caution": "The crystal's structure or ground state is in some doubt; see the notes after the results.", "structure": {"cell": {"a": 6.623, "b": 7.291, "c": 7.052, "beta": 96.34}, "sites": [["Y", "4e", 0.1958, 0.0437, 0.3002], ["Cu", "4e", 0.4218, 0.6542, 0.4518], ["Se", "4e", 0.0719, 0.7251, 0.4963], ["Se", "4e", 0.405, 0.1144, 0.7184]], "relaxed_in": "r²SCAN", "starting_structure": "a calculated one from the Open Quantum Materials Database"}, "values": {"band_gap_eV": 1.79, "gap_type": "direct", "valence_top_at": "Γ", "conduction_bottom_at": "Γ", "least_direct_gap_eV": 1.79, "band_gap_with_spin_orbit_eV": 1.74}, "ground_state": {"method": "r²SCAN", "program": "dft", "energy_above_hull_meV_per_atom": 15, "band_gap_eV": 1.21, "magnetic_order": "none"}, "notes_on_the_results": {"notes": ["The gap with spin–orbit coupling is HSE06's, less the 0.05 eV that the coupling takes from the gap in r²SCAN on this structure.", "The remaining notes are on the crystal's structure and ground state.", "Another structure of this formula, one built by analogy with a form of CuScSe₂, in space group C2/m, lies 12 meV per atom below the crystal."]}, "run_times": {"this_property": ["HSE06 single point with band energies (16 atoms, 48 k-points, bands at 1 k-point): 50 s on 16 vCPUs (AMD EPYC).", "r²SCAN+SOC single point with band energies (16 atoms, 36 k-points, with a search for the band edges over many further k-points): 29 s on 16 vCPUs (AMD EPYC).", "Together these used 21 vCPU-minutes.", "Of these, the runs added for a study of the band edges with spin–orbit coupling (methods run: r²SCAN+SOC) used 7.7 vCPU-minutes.", "A calculation may also rest on runs that weren't added for it."]}}